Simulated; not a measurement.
{"formula": "BaAg2ZnF8", "space_group": "P-1", "property": "relaxed structure and formation energy", "method": {"name": "r²SCAN", "program": "dft", "known_error": "On oxides and halides in our tests, it missed measured formation enthalpies by 0.07 eV per atom and volumes by 1% on average. Its competing phases and elements may have used any of our builds. Put on one zero, their energies agreed within 0.13 meV per atom in nine of ten, but about one magnetic run in fifty ended in another state."}, "notes": ["A learned potential took the relaxation's first steps, and DFT finished it. No distortion of lower symmetry was looked for, except any that an order of spins or orbitals brings, so the crystal may be unstable against one.", "The hull is built from a list of measured and predicted phases of these elements, in the same method. Most of those were relaxed by a learned potential and then loosely by DFT, which in a few left the potential's cell as it was.", "In our tests the cohesive energies of 22 transition metals missed by 0.4 eV per atom on average, and a compound carries its elements' errors in proportion.", "A label such as F1 counts that element's sites, in the structure's order.", "The formation energy is relative to fcc Ag, bcc Ba, hcp Zn and F₂ molecules.", "Our list of phases has no other structure of this formula, so none was compared.", "Its gap is called direct or indirect in the zone of the magnetic cell, which is twice as large as the crystal's primitive cell and folds its bands.", "r²SCAN can choose the wrong magnetic order, or give one to a crystal that really has none."], "caution": "Some of these results are doubtful; see the notes after them.", "structure": {"cell": {"a": 4.574, "b": 5.212, "c": 7.721, "alpha": 84.26, "beta": 91.31, "gamma": 87.13}, "sites": [["Ag", "2i", 0.4709, 0.4885, 0.2841], ["Ba", "1a", 0, 0, 0], ["Zn", "1b", 0, 0, 0.5], ["F", "2i", 0.1296, 0.7657, 0.3152], ["F", "2i", 0.1587, 0.7692, 0.7221], ["F", "2i", 0.3369, 0.2309, 0.4859], ["F", "2i", 0.4532, 0.2685, 0.9402]], "relaxed_in": "r²SCAN", "before_relaxation": {"source": "a calculated one from the Alexandria database", "space_group": "P-1", "cell": {"a": 4.696, "b": 5.346, "c": 7.861, "alpha": 83.3, "beta": 89.92, "gamma": 86.29}, "sites": [["Ag", "2i", 0.473, 0.4897, 0.2839], ["Ba", "1a", 0, 0, 0], ["Zn", "1b", 0, 0, 0.5], ["F", "2i", 0.1392, 0.7746, 0.3136], ["F", "2i", 0.1591, 0.77, 0.7239], ["F", "2i", 0.3283, 0.2323, 0.4851], ["F", "2i", 0.4437, 0.2689, 0.942]]}}, "values": {"formation_energy_eV_per_atom": -2.309, "energy_above_hull_meV_per_atom": 62, "cohesive_energy_eV_per_atom": 3.67, "band_gap_eV": 1.08, "gap_is_direct": false, "least_direct_gap_eV": 1.11, "density_g_per_cm3": 5.18, "volume_Å3_per_atom": 15.24, "magnetic_order": "antiferromagnetic", "kind_of_order_is_decided_in_this_method": true, "net_moment_μB_per_formula_unit": 0.0, "dimensions_of_bonding": 3, "is_polar": false, "nearest_neighbours_Å": {"Zn–F": 2.0, "Ag–F": 2.08, "Ba–F": 2.58}, "neighbours": {"Ag": "5 F (4 at 2.08 to 2.11 and 1 at 2.58 Å) [distorted AgF₅ square pyramid; 1 more F at 3.00 Å]", "Ba": "8 F at 2.58 to 2.81 Å", "Zn": "6 F (2 at 2.00, 2 at 2.05 and 2 at 2.09 Å) [ZnF₆ octahedron, angles 81 to 99°]", "F1 and F2": "1 Zn at 2.05 to 2.09 Å, 1 Ag at 2.11 Å (Zn–F–Ag 122 to 138°) and 1 Ba at 2.65 to 2.66 Å", "F3": "1 Zn at 2.00 Å and 2 Ag at 2.08 and 2.58 Å", "F4": "1 Ag at 2.09 Å and 2 Ba at 2.58 and 2.81 Å"}, "shortest_distances_of_other_pairs_Å": {"Ag–Ag": 3.35, "Ag–Zn": 3.67, "Ag–Ba": 3.82, "Ba–Zn": 3.86}, "lowest_mixture_of_other_formulas": [{"formula": "AgF2", "space_group": "Pbca", "share_of_atoms": 0.464, "formation_energy_eV_per_atom": -1.328, "structure_is_from": "the Materials Project"}, {"formula": "Ba6Zn7F26", "space_group": "C2/m", "share_of_atoms": 0.464, "formation_energy_eV_per_atom": -3.351, "structure_is_from": "the Materials Project"}, {"formula": "BaAgF4", "space_group": "I4/mcm", "share_of_atoms": 0.071, "formation_energy_eV_per_atom": -2.764, "structure_is_from": "OQMD"}], "energy_above_that_mixture_meV_per_atom": 62}, "notes_on_the_results": {"notes": ["Through its 5 F, Ag shares edges with 1 Ag and 1 Ba, and corners with 2 Ba and 4 Zn. Through its 8 F, Ba shares edges with 2 Ag, 2 Ba and 2 Zn, and corners with 4 Ag. Through its 6 F, Zn shares edges with 2 Ba, and corners with 8 Ag.", "Without a U, the gap in r²SCAN of a compound with moments on an open d shell can be several times too narrow."]}, "run_times": {"relaxation_and_ground_state": ["The learned potential PET-MAD, first guess at the structure, which DFT may not use (12 atoms): 17 s on 4 vCPUs (AMD EPYC).", "r²SCAN single point, 2 runs (12 atoms): 15 s (112 k-points, light settings) and 31 s (60 k-points, spin-polarised) on 4 vCPUs (AMD EPYC).", "r²SCAN single point, 24 runs (spin-polarised): from 9 s (12 atoms, 120 k-points, light settings) to 26 s (24 atoms, 112 k-points) on 16 vCPUs (AMD EPYC), summing to 5.7 min.", "r²SCAN relaxation (12 atoms, 112 k-points, spin-polarised, 6 steps): 22 s on 16 vCPUs (AMD EPYC).", "r²SCAN single point with band energies, 2 runs (24 atoms, 112 k-points, spin-polarised): 28 s (bands at 14 k-points) and 56 s (bands at 108 k-points) on 16 vCPUs (AMD EPYC).", "Together these used 2.0 vCPU-hours."]}}